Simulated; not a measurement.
{"formula": "AuGa2", "space_group": "Fm-3m", "property": "the elastic constants, and the bulk, shear and Young's moduli, in HSE06+D3", "method": {"name": "small strains in HSE06, starting from the crystal as relaxed in HSE06+D3", "program": "dft", "run_in": "HSE06+D3", "as_run": ["The DFT code strained the relaxed crystal in HSE06+D3. Its stresses are corrected for a coarse k-mesh by runs of r²SCAN+rVV10. r²SCAN+rVV10 has next to no gap there, so a second coarse mesh checks that correction."], "in_general": "The crystal is relaxed in HSE06, with D3 dispersion if its ground state is in HSE06+D3 or has layers, chains or molecules, and strained slightly along each independent direction, in its magnetic order. Each cell's atoms are relaxed on a coarse k-mesh, and r²SCAN's change of stress on a fine one corrects for that, except in magnetic, correlated or nearly gapless insulators. The moduli are Hill's means at 0 K. The DFT code relaxes the crystal and each strained cell's atoms, and gives the stresses. Our own scripts combine them and fit the constants.", "caveats": ["Those differ slightly, which adds to the error of any difference between the runs, and can by itself fail a check."]}, "notes": ["The DFT code strained the relaxed crystal in HSE06+D3. Its stresses are corrected for a coarse k-mesh by runs of r²SCAN+rVV10. r²SCAN+rVV10 has next to no gap there, so a second coarse mesh checks that correction."], "structure": {"cell": {"a": 5.999}, "sites": [["Au", "4a", 0, 0, 0], ["Ga", "8c", 0.25, 0.25, 0.25]], "relaxed_in": "HSE06+D3", "starting_structure": "a measured one from the Crystallography Open Database"}, "values": {"bulk_modulus_in_HSE06+D3_in_GPa": 105, "shear_modulus_in_HSE06+D3_in_GPa": 25, "Young's_modulus_in_HSE06+D3_in_GPa": 70}, "notes_on_the_results": {"notes": ["Elastic constants in GPa (atoms relaxed under strains of about 2%): C₁₁ = 123, C₁₂ = 95.7, C₄₄ = 37.6.", "A polycrystal, by Hill's mean: bulk modulus 105 GPa, shear modulus 25.2 GPa, Young's modulus 70.0 GPa, Poisson's ratio 0.39.", "With 729 k-points on the coarse mesh in place of 432, the bulk and shear moduli are 104 and 24.3 GPa, and single strains' stiffnesses move by up to 6%.", "Held at HSE06+D3's lattice and not its own, and with its atoms relaxed, r²SCAN+rVV10 gives a bulk modulus of 116 GPa and a shear modulus of 18.2 GPa."], "on_the_method": {"caveats": ["With 729 k-points on the coarse mesh in place of 432, the bulk and shear moduli are 104 and 24.3 GPa, and single strains' stiffnesses move by up to 6%."]}}, "run_times": {"this_calculation": ["r²SCAN+rVV10 relaxation in a fixed cell for the elastic constants, 3 runs (3 atoms, 17×17×17 k-mesh): from 5 s (1 step) to 54 s (4 steps) on 16 vCPUs (Intel Xeon), summing to 97 s.", "HSE06+D3 relaxation in a fixed cell for the elastic constants, 2 runs (3 atoms, 432 k-points, 4 steps): 73 s each on 16 vCPUs (AMD EPYC).", "r²SCAN+rVV10 single point for the elastic constants, 4 runs (3 atoms): from 5 s (432 k-points) to 7 s (9×9×9 k-mesh) on 4 vCPUs (AMD EPYC), summing to 23 s.", "r²SCAN+rVV10 single point for the elastic constants, 2 runs (3 atoms, 17×17×17 k-mesh): 20 to 22 s each on 4 vCPUs (AMD EPYC).", "HSE06+D3 single point for the elastic constants, 2 runs (3 atoms, 9×9×9 k-mesh): 36 to 52 s each on 16 vCPUs.", "Together these used 93 vCPU-minutes."]}}